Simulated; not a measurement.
{"title": "On HfF₄(100), Zn(CH₃)₂ hands one CH₃ to one Hf atom, and leaves with one of the surface's halogen atoms", "sort": "barrier of a ligand exchange", "process": "A model of a step in thermal atomic layer etching. Materials and reagents are varied systematically, so this pair needn't be a known or workable etch.", "equation": "F* + Zn(CH₃)₂ → CH₃* + ZnF(CH₃)", "notation": "A star marks what is bound to the surface. Each gas is the one written molecule, though some would condense or form dimers, as those of Al and Ga do strongly.", "surface": "HfF₄(100). The reacting atom is one of the top Hf atoms, chosen for its low coordination. It starts with 6 F as neighbours, of which 1 F is terminal. Only paths that hand the ligand to that atom were searched.", "series": [{"series": "On fluorides and fluorinated surfaces, Zn(CH₃)₂ hands one CH₃ to a metal atom, and leaves with one of the surface's halogen atoms", "what_changes": "the surface", "here": "HfF₄(100)"}, {"series": "On surfaces of HfF₄, Zn(CH₃)₂ hands one CH₃ to a metal atom, and leaves with one of the surface's halogen atoms", "what_changes": "the face or the site", "here": "HfF₄(100)"}, {"series": "On HfF₄(100), a reagent hands one CH₃ to one Hf atom, and leaves with one of the surface's halogen atoms", "what_changes": "the reagent", "here": "Zn(CH₃)₂"}, {"series": "On HfF₄(100), ZnL₂ hands one L to one Hf atom, and leaves with one of the surface's halogen atoms", "what_changes": "the ligand L", "here": "CH₃"}], "method": {"slab": "The slab was cut from the crystal, at r²SCAN+rVV10's lattice, as a stoichiometric and nonpolar one whose ending the learned potential PET-MAD chose. Both its sides were relaxed in r²SCAN+rVV10 before its lowest atoms were held. For this record DFT relaxed all but the 54 held atoms of the slab's 160 (Hf₃₂F₁₂₈), in a periodic cell of 12.51 by 12.51 Å at 104° (1.52 nm²) that is 30 Å high.", "dft": "Plane-wave PAW DFT, with a cutoff of 570 eV (around which the plane waves fade out), the Γ point alone, Gaussian smearing of 0.02 eV and a dipole correction. Each gas is one molecule in a box, at the same cutoff. Structures were converged on r²SCAN+rVV10's own forces, to 0.03 eV/Å unless a doubt says otherwise, by our optimiser, in which a learned potential only chooses the next point. Each energy is then a single point with a search for lower electronic states, magnetic ones included. The values in HSE06-D3(BJ), rev-vdW-DF2, RPBE and ωB97M-V are such single points on r²SCAN+rVV10's structures, and not those methods' own minima or saddles. RPBE has no dispersion term, so can put a state that dispersion binds, as it does a large adsorbed molecule, far too high.", "search": "Paths were searched with the potential PET-MAD (PET-MAD-S 1.6, learned from r²SCAN without spin), with D3(BJ) added. From 30 choices of reacting atoms it relaxed 212 poses with the bonds half made, tried to climb from 42 of them to saddles, and drove the bonds from 20 other starts, and found 49 paths, repeats included. The choices were of these sorts: Zn goes to a terminal F of the same Hf atom; Zn goes to a terminal F that isn't bonded to that Hf atom; Zn goes to a bridging F of the same Hf atom; Zn goes to a bridging F that isn't bonded to that Hf atom. 4 of the lowest paths were then tried in DFT. The record gives one that runs downhill from the gas if there is one, and otherwise the lowest, preferring those without side reactions. Each saddle has a negative curvature in DFT, and was followed down on both sides. A lower path, or another reaction altogether, may exist. Any barrier between the gas and the path's start wasn't searched for in DFT. Where a path's products lie above its saddle, it was ranked mostly by their energy in the potential. The potential also searched for deeper bound states, from about 30 starts in which the ligand had already passed. In r²SCAN+rVV10, none had a rise to the products over 0.1 eV above the path's largest.", "zero_point_terms": "They are harmonic, from the vibrations of 16 atoms at and around the reacting bonds, with all the others held.", "warnings": "The optimiser's points go through the program's interface for dynamics, which can warn of a trajectory's energy whenever the search jumps to an unrelated structure. A real change of electronic state at a given structure shows against its single point, and is then listed as a doubt."}, "known_errors": ["This sort missed our check against the temperatures at which chlorosilanes begin to exchange Cl for F on fluoride powders, which tests only an order. Over 14 cases, the path's highest point over the free reagent in r²SCAN+rVV10 put 16 of 22 like pairs (73%) in the measured order, where the mark was 75% and chance gives 50%. No other reagent or sort of surface was tested. Si(CH₃)₄, which doesn't react, lay above SiCl₄ on 5 of the 5 fluorides that have both values, where the mark was 5 of 6. No single step's measured barrier was found.", "A search with twice the effort and another seed led DFT to a highest saddle or a product over 0.1 eV lower in 8 of 28 repeated cases (by up to 1.19 eV), and to another sort of outcome in 3. On bare oxides alone, it found a lower one in 4 of 7. A finer k-mesh changed 14 cases' energies by 0.003 eV on average (0.4% of their mean size), and by at most 0.01.", "Molecules and crystals passed our check of the changes between like cases, against measured or tabulated enthalpies, which include the vibrations that these energies lack. r²SCAN+rVV10's mean errors, with their shares of the enthalpies' mean size, were 0.17 eV (5%) for 19 sublimations of halides, 0.10 eV (9%) for 13 gaseous dimers and adducts, 0.31 eV (33%) for 9 gas reactions that each exchange two to four F for Cl (half of it from InF₃ alone) and 0.33 eV (35%) for 4 reactions that form gaseous acetylacetonates. In the first two groups its values mostly lie above the enthalpies. On r²SCAN+rVV10's structures the four shares were 4, 8, 50 and 52% in HSE06-D3(BJ); 11, 10, 39 and 46% in rev-vdW-DF2; 43, 42, 41 and 53% in RPBE; 4, 5, 35 and 24% in ωB97M-V.", "Energies are electronic ones, extrapolated to no smearing, with no zero-point, thermal or entropy terms and no spin–orbit coupling. They hold for this slab and coverage, and the slab's size wasn't varied for this case."], "doubts": ["Some of these results are doubtful; see the notes after them."], "reacting_bonds": {"site_and_mechanism": "Zn goes to a terminal F of the same Hf atom", "bonds_to_form": ["C162–Hf30", "Zn161–F148"], "bonds_to_break": ["Zn161–C162"], "bonds_free_to_break_or_stay": ["F148–Hf30"]}, "outcome": "One saddle was found on the path. The step's largest rise is from the adsorbed complex to the products apart.", "values": [{"quantity": "barrier, for a part of the step", "definition": "The energy of the saddle less that of the adsorbed complex. The path itself starts 0.10 eV above the latter, and no barrier between those two was calculated.", "eV": {"r²SCAN+rVV10": 0.17, "HSE06-D3(BJ)": 0.2, "rev-vdW-DF2": 0.25, "RPBE": 0.23, "ωB97M-V": 0.2}, "agreement": "The slab's 4 methods with dispersion span 0.08 eV, or 47% of r²SCAN+rVV10's value.", "zero_point_term_to_add_eV": {"r²SCAN+rVV10": -0.01}}, {"quantity": "saddle's energy from the gas, for a part of the step", "definition": "The energy of the saddle less that of the reactants apart. It's negative where the saddle lies below the gas's level.", "eV": {"r²SCAN+rVV10": -0.7, "HSE06-D3(BJ)": -0.58, "rev-vdW-DF2": -0.32, "RPBE": 0.51, "ωB97M-V": -0.64}, "agreement": "The slab's 4 methods with dispersion agree on the sign, and span 0.38 eV, or 54% of r²SCAN+rVV10's value. RPBE, without dispersion, has the opposite sign to r²SCAN+rVV10.", "zero_point_term_to_add_eV": {"r²SCAN+rVV10": 0.06}}, {"quantity": "reverse barrier, for a part of the step", "definition": "The energy of the saddle less that of the path's end.", "eV": {"r²SCAN+rVV10": 0.15, "HSE06-D3(BJ)": 0.17, "rev-vdW-DF2": 0.08, "RPBE": -0.02, "ωB97M-V": 0.19}, "agreement": "The slab's 4 methods with dispersion span 0.11 eV, or 73% of r²SCAN+rVV10's value.", "zero_point_term_to_add_eV": {"r²SCAN+rVV10": 0.02}}, {"quantity": "largest rise", "definition": "Each method's own largest rise from one state to a later one, between the reactants and the products, among the states that it calculated. In r²SCAN+rVV10 it's from the adsorbed complex to the products apart.", "eV": {"r²SCAN+rVV10": 2.04, "HSE06-D3(BJ)": 1.9, "rev-vdW-DF2": 1.75, "RPBE": 1.26, "ωB97M-V": 1.98}, "agreement": "The slab's 4 methods with dispersion span 0.29 eV, or 14% of r²SCAN+rVV10's value.", "zero_point_term_to_add_eV": {"r²SCAN+rVV10": -0.09}}, {"quantity": "adsorption energy", "definition": "The energy of the adsorbed complex less that of the reactants apart. It's negative where the gas binds, before it reacts. Only places near the reacting sites were searched.", "eV": {"r²SCAN+rVV10": -0.87, "HSE06-D3(BJ)": -0.78, "rev-vdW-DF2": -0.58, "RPBE": 0.28, "ωB97M-V": -0.84}, "agreement": "The slab's 4 methods with dispersion agree on the sign, and span 0.29 eV, or 33% of r²SCAN+rVV10's value. RPBE, without dispersion, has the opposite sign to r²SCAN+rVV10.", "zero_point_term_to_add_eV": {"r²SCAN+rVV10": 0.07}}, {"quantity": "reaction energy", "definition": "The energy of the products apart less that of the reactants apart. It's negative where the step releases energy. The surface after was relaxed from this path's end, and may not be in its lowest form.", "eV": {"r²SCAN+rVV10": 1.17, "HSE06-D3(BJ)": 1.12, "rev-vdW-DF2": 1.17, "RPBE": 1.26, "ωB97M-V": 1.15}, "agreement": "The slab's 4 methods with dispersion agree on the sign, and span 0.05 eV, or 4% of r²SCAN+rVV10's value. RPBE, without dispersion, has the same sign as r²SCAN+rVV10.", "zero_point_term_to_add_eV": {"r²SCAN+rVV10": -0.02}}, {"quantity": "reaction energy before anything leaves", "definition": "The energy of the path's end less that of the reactants apart.", "eV": {"r²SCAN+rVV10": -0.84, "HSE06-D3(BJ)": -0.75, "rev-vdW-DF2": -0.41, "RPBE": 0.53, "ωB97M-V": -0.83}, "agreement": "The slab's 4 methods with dispersion agree on the sign, and span 0.43 eV, or 51% of r²SCAN+rVV10's value. RPBE, without dispersion, has the opposite sign to r²SCAN+rVV10.", "zero_point_term_to_add_eV": {"r²SCAN+rVV10": 0.04}}, {"quantity": "desorption energy of what leaves", "definition": "The energy of the products apart less that of the path's end. It includes the surface's relaxation afterwards, and no barrier to it was searched for.", "eV": {"r²SCAN+rVV10": 2.02, "HSE06-D3(BJ)": 1.87, "rev-vdW-DF2": 1.57, "RPBE": 0.73, "ωB97M-V": 1.97}, "agreement": "The slab's 4 methods with dispersion agree on the sign, and span 0.45 eV, or 22% of r²SCAN+rVV10's value. RPBE, without dispersion, has the same sign as r²SCAN+rVV10.", "zero_point_term_to_add_eV": {"r²SCAN+rVV10": -0.06}}], "notes": ["Where two minima follow each other on the path, the saddle between them wasn't located. They can differ in conformation or in bonding.", "No rate is given, since the barrier or the vibrations that were calculated don't support one."], "states": {"about": "All of these are r²SCAN+rVV10's, unless a key names another method. An atom's number is its place in the cell, and a bonded neighbour is any atom within about 1.3 times the sum of the covalent radii, which at a saddle can be a mere contact. Energies count from the surface before the step, with any arriving gas far away. An imaginary wavenumber is from DFT's curvature along a direction that the optimiser's model gave, so its size is a lower limit. Stiff vibrations are the harmonic ones above 1300 cm⁻¹, of the atoms around the reacting bonds alone. A slab's gap and edges are those of the whole thin slab at its k-points, surface states and underside included, so they aren't the material's own. Where a molecule has no bound empty level, its LUMO is a state of its box. The dipole is the whole cell's, and is positive where its positive end is on top.", "in_order": [{"state": "the surface before the step", "is": "a minimum", "lengths_Å": {"F148–Hf30": 1.87}, "bonded_neighbours_Å": {"Hf30": "F148 1.87, F128 2.01, F134 2.02, F117 2.02, F139 2.04, F109 2.11", "F148": "Hf30 1.87"}, "bader_charges_e": {"Hf30": 2.91, "F148": -0.66}, "gap_eV": {"r²SCAN+rVV10": 6.04, "HSE06-D3(BJ)": 7.61}, "band_edges_from_the_vacuum_eV": {"r²SCAN+rVV10": {"highest_filled": -10.82, "lowest_empty": -4.78}, "HSE06-D3(BJ)": {"highest_filled": -11.98, "lowest_empty": -4.38}}, "dipole_e_Å": 0.0}, {"state": "the arriving gas", "is": "a molecule of ZnC₂H₆", "lengths_Å": {"Zn161–C162": 1.91}, "bonded_neighbours_Å": {"Zn161": "C166 1.91, C162 1.91", "C162": "H165 1.09, H163 1.09, H164 1.09, Zn161 1.91"}, "bader_charges_e": {"Zn161": 0.8, "C162": -0.37}, "homo_lumo_gap_eV": {"r²SCAN+rVV10": 5.91, "HSE06-D3(BJ)": 6.18}}, {"state": "the adsorbed complex", "is": "a minimum off the path, the lowest that was found with the gas whole, which may lie at another site", "energy_eV": -0.87, "lengths_Å": {"Zn161–C162": 1.98, "C162–Hf30": 2.66, "H165–Hf30": 2.43}, "bonded_neighbours_Å": {"Hf30": "F148 1.88, F117 2.06, F134 2.07, F128 2.07, F139 2.08, F109 2.10, C162 2.66", "Zn161": "C166 1.90, C162 1.98", "C162": "H164 1.08, H163 1.09, H165 1.09, Zn161 1.98, Hf30 2.66", "H165": "C162 1.09"}, "bader_charges_e": {"Hf30": 2.88, "Zn161": 0.89, "C162": -0.47, "H165": 0.01, "sum over the atoms from the gas": 0.16}, "gap_eV": {"r²SCAN+rVV10": 2.83, "HSE06-D3(BJ)": 3.74}, "dipole_e_Å": 0.37}, {"state": "the path's start", "is": "a minimum", "energy_eV": -0.76, "lengths_Å": {"C162–Hf30": 2.52, "Zn161–F148": 2.33, "Zn161–C162": 2.01, "F148–Hf30": 1.92}, "other_bonds_since_the_reactants": "Hf30–H165 formed"}, {"state": "the saddle", "is": "a saddle", "energy_eV": -0.7, "lengths_Å": {"C162–Hf30": 2.41, "Zn161–F148": 2.11, "Zn161–C162": 2.08, "F148–Hf30": 1.96}, "angles_deg": {"Zn161–C162–Hf30": 84, "F148–Hf30–C162": 86, "C162–Zn161–F148": 91, "Hf30–F148–Zn161": 96}, "imaginary_wavenumber_per_cm": 26, "bonded_neighbours_Å": {"Hf30": "F148 1.96, F128 2.05, F117 2.06, F134 2.06, F109 2.09, F139 2.10, C162 2.41", "F148": "Hf30 1.96, Zn161 2.11", "Zn161": "C166 1.91, C162 2.08, F148 2.11", "C162": "H163 1.09, H164 1.10, H165 1.11, Zn161 2.08, Hf30 2.41"}, "bader_charges_e": {"Hf30": 2.86, "F148": -0.73, "Zn161": 0.97, "C162": -0.58}, "gap_eV": {"r²SCAN+rVV10": 3.34, "HSE06-D3(BJ)": 4.29}, "dipole_e_Å": 0.57}, {"state": "intermediate 1", "is": "a minimum", "energy_eV": -0.72, "lengths_Å": {"C162–Hf30": 2.35, "Zn161–F148": 2.08, "Zn161–C162": 2.17, "F148–Hf30": 1.98}, "other_bonds_since_the_reactants": "F145–Zn161 formed"}, {"state": "the path's end", "is": "a minimum", "energy_eV": -0.84, "lengths_Å": {"C162–Hf30": 2.19, "Zn161–F148": 1.92, "Zn161–C162": 3.64, "F148–Hf30": 2.05}, "bonded_neighbours_Å": {"Hf30": "F134 2.05, F148 2.05, F128 2.07, F117 2.08, F109 2.10, F139 2.18, C162 2.19", "F148": "Zn161 1.92, Hf30 2.05", "Zn161": "C166 1.90, F148 1.92, F145 2.07", "C162": "H164 1.09, H165 1.10, H163 1.10, Hf30 2.19"}, "bader_charges_e": {"Hf30": 2.79, "F148": -0.75, "Zn161": 1.07, "C162": -0.49}, "gap_eV": {"r²SCAN+rVV10": 3.13, "HSE06-D3(BJ)": 4.21}, "dipole_e_Å": 0.46, "other_bonds_since_the_reactants": "F145–Zn161 formed"}, {"state": "the surface after the step", "is": "a minimum", "lengths_Å": {"C162–Hf30": 2.16}, "stiff_vibrations_per_cm": [1396, 1403, 2982, 3057, 3079], "bonded_neighbours_Å": {"Hf30": "F128 2.01, F134 2.01, F139 2.04, F117 2.04, F109 2.17, C162 2.16", "C162": "H165 1.10, H163 1.10, H164 1.10, Hf30 2.16"}, "bader_charges_e": {"Hf30": 2.78, "C162": -0.58}, "gap_eV": {"r²SCAN+rVV10": 3.44, "HSE06-D3(BJ)": 4.54}, "band_edges_from_the_vacuum_eV": {"r²SCAN+rVV10": {"highest_filled": -8.0, "lowest_empty": -4.55}, "HSE06-D3(BJ)": {"highest_filled": -8.69, "lowest_empty": -4.15}}, "dipole_e_Å": 0.19}, {"state": "the leaving gas", "is": "a molecule of ZnCH₃F", "lengths_Å": {"Zn161–F148": 1.73}, "stiff_vibrations_per_cm": [1452, 1453, 3039, 3124, 3126], "bonded_neighbours_Å": {"F148": "Zn161 1.73", "Zn161": "F148 1.73, C166 1.89"}, "bader_charges_e": {"F148": -0.72, "Zn161": 1.01}, "homo_lumo_gap_eV": {"r²SCAN+rVV10": 6.9, "HSE06-D3(BJ)": 7.4}}]}, "structures": {"about": "Positions in Å of the reacting groups and the atoms that hold them, with the vacuum along +z. The minima and saddles are r²SCAN+rVV10's. The slab is periodic in its plane, so two bonded atoms may be printed a cell apart.", "the path's start": "Hf30 4.25 6.52 17.85; F109 5.38 6.00 16.19; F117 3.83 4.50 18.05; F128 5.78 7.85 18.14; F134 3.57 8.31 17.11; F139 2.81 6.06 16.41; F145 1.37 3.72 18.48; F148 2.98 6.82 19.26; Zn161 4.18 5.36 20.63; C162 5.85 5.52 19.52; H163 6.54 6.23 19.99; H164 6.11 4.51 19.88; H165 6.20 5.42 18.48; C166 2.98 4.87 22.02; H167 1.96 4.92 21.62; H168 3.18 3.86 22.36; H169 3.05 5.56 22.86", "the saddle": "Hf30 4.19 6.52 17.86; F109 5.43 5.99 16.27; F117 4.05 4.47 17.93; F128 5.82 7.72 18.19; F134 3.67 8.34 17.06; F139 2.89 6.05 16.28; F145 1.78 3.86 18.83; F148 2.46 6.79 18.75; Zn161 2.98 5.78 20.53; C162 5.01 5.87 20.04; H163 5.44 6.69 20.61; H164 5.04 4.97 20.68; H165 5.79 5.58 19.31; C166 1.63 5.52 21.85; H167 0.66 5.60 21.37; H168 1.73 4.53 22.30; H169 1.70 6.27 22.64", "the path's end": "Hf30 4.21 6.52 17.92; F109 5.50 5.92 16.37; F117 4.00 4.46 18.01; F128 5.86 7.76 18.09; F134 3.58 8.36 17.25; F139 2.90 6.03 16.24; F145 1.62 3.90 18.71; F148 2.29 6.56 18.66; Zn161 1.14 5.58 19.83; C162 4.72 6.23 20.03; H163 4.64 7.19 20.55; H164 4.10 5.51 20.57; H165 5.76 5.90 20.13; C166 -0.05 5.54 21.31; H167 -0.94 6.10 21.04; H168 -0.33 4.51 21.52; H169 0.41 5.99 22.19"}, "notes_on_the_results": {"doubts": ["Zn161–C162 parted between intermediate 1 and the path's end, where no saddle was located, so the saddles given are those of other parts of the step.", "At the saddle none of the step's own bonds is clearly forming or breaking: each is either well beyond a bond's length or little changed by the unstable mode, in which F145 moves most. So it's either a very loose saddle or that of another motion on the way, such as a group's turning. Values that rest on it are this path's, and a better path may lie lower."]}, "run_times": ["search for a molecule's low forms with the learned potential OrbMol-v2, 2 runs (6 to 9 atoms): 13 to 14 s each on 8 vCPUs (AMD EPYC, Intel Xeon).", "search for the step's paths with the learned potential PET-MAD and D3(BJ) (169 atoms): 9,056 s on 16 vCPUs (AMD EPYC).", "r²SCAN+rVV10 relaxation, with the learned potential PET-MAD choosing the steps, 11 runs (160 to 169 atoms): 63 to 584 s each on 16 vCPUs (AMD EPYC, AMD EPYC 9755, Intel Xeon).", "r²SCAN+rVV10 single point, with a search for lower electronic states, 15 runs (160 to 169 atoms): 126 to 606 s each on 16 vCPUs (AMD EPYC, AMD EPYC 9755, Intel Xeon).", "r²SCAN+rVV10 relaxation of a molecule in the DFT code, with the learned potential PET-MAD choosing the steps, 3 runs (6 to 9 atoms): 24 to 36 s each on 8 vCPUs (AMD EPYC).", "r²SCAN+rVV10 single point of a molecule in the DFT code, with a search for lower electronic states, 5 runs (6 to 9 atoms): 26 to 43 s each on 8 vCPUs (AMD EPYC).", "r²SCAN+rVV10 search for saddles and their ends in the DFT code, with the learned potential PET-MAD choosing the steps (169 atoms): 4,016 s on 16 vCPUs (AMD EPYC).", "rev-vdW-DF2 single point of a molecule in the DFT code, with a search for lower electronic states, 4 runs (6 to 9 atoms): 17 to 29 s each on 8 vCPUs (AMD EPYC, Intel Xeon).", "RPBE single point of a molecule in the DFT code, with a search for lower electronic states, 4 runs (6 to 9 atoms): 10 to 16 s each on 8 vCPUs (AMD EPYC, Intel Xeon).", "HSE06-D3(BJ) single point of a molecule in the DFT code, with a search for lower electronic states, 4 runs (6 to 9 atoms): 28 to 40 s each on 8 vCPUs (AMD EPYC, Intel Xeon).", "ωB97M-V single point of a molecule in the DFT code, with a search for lower electronic states, 2 runs (6 to 9 atoms): 78 to 161 s each on 8 vCPUs (Intel Xeon).", "rev-vdW-DF2 single point, with a search for lower electronic states, 3 runs (160 to 163 atoms): 76 to 144 s each on 16 vCPUs (AMD EPYC, Intel Xeon).", "RPBE single point, with a search for lower electronic states, 3 runs (160 to 163 atoms): 57 to 76 s each on 16 vCPUs (AMD EPYC).", "HSE06-D3(BJ) single point, with a search for lower electronic states (160 atoms): 26 s on one H100.", "ωB97M-V single point, with a search for lower electronic states, 3 runs (160 to 163 atoms): 65 to 97 s each on one H200.", "rev-vdW-DF2 single points on 4 structures in the DFT code, with a search for lower electronic states (169 atoms): 509 s on 16 vCPUs (AMD EPYC).", "RPBE single points on 4 structures in the DFT code, with a search for lower electronic states (169 atoms): 332 s on 16 vCPUs (Intel Xeon).", "HSE06-D3(BJ) single points on 4 structures in the DFT code, with a search for lower electronic states (169 atoms): 131 s on one H100.", "ωB97M-V single points on 4 structures in the DFT code, with a search for lower electronic states (169 atoms): 311 s on one H100.", "r²SCAN+rVV10 force constants by finite differences in the DFT code, 5 runs (160 to 169 atoms): 487 to 5,537 s each on 16 vCPUs (AMD EPYC, Intel Xeon, Intel Xeon 6975P-C).", "r²SCAN+rVV10 force constants by finite differences in the DFT code, 2 runs (6 to 9 atoms): 171 to 254 s each on 8 vCPUs (Intel Xeon).", "search for bound states with the learned potential PET-MAD and D3(BJ) (169 atoms): 567 s on 16 vCPUs (AMD EPYC).", "HSE06-D3(BJ) single point, with a search for lower electronic states, 2 runs (160 to 163 atoms): 25 to 29 s each on one H200.", "search for low forms with the learned potential PET-MAD and D3(BJ) (163 atoms): 2,060 s on 16 vCPUs (AMD EPYC).", "r²SCAN+rVV10 relaxation of a molecule in the DFT code, with the learned potential OrbMol-v2 choosing the steps, 2 runs (6 to 9 atoms): 19 to 20 s each on 16 vCPUs (AMD EPYC).", "a run of the DFT code that needed more memory, 2 runs (6 to 9 atoms): 49 to 50 s each on 8 vCPUs (AMD EPYC).", "ωB97M-V single point of a molecule in the DFT code, with a search for lower electronic states, 2 runs (6 to 9 atoms): 17 to 18 s each on one H200."]}